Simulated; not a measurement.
{"formula": "GeNb3Se6", "space_group": "P6_3/mcm", "property": "band gap", "method": {"name": "HSE06, without phonons or spin–orbit coupling", "program": "dft", "known_error": "In our tests HSE06 closed several narrow gaps, of up to 0.3 eV, and an optical one of 0.75 eV. A zero can also be false where the real crystal has a lower symmetry."}, "notes": ["The calculation keeps the crystal's symmetry, so it could miss a gap that needs orbitals or charges to order, or atoms to pair."], "caution": "The crystal's structure or ground state is in some doubt; see the notes after the results.", "values": {"band_gap_eV": 0.0}, "structure": {"cell": {"a": 6.054, "c": 14.126}, "sites": [["Ge", "2b", 0, 0, 0], ["Nb", "2a", 0, 0, 0.25], ["Nb", "4c", "1/3", "2/3", 0.25], ["Se", "12k", 0.336, 0, 0.1326]], "relaxed_in": "r²SCAN", "starting_structure": "a guess, made by putting other elements into a known structure and scaling its cell"}, "ground_state": {"method": "r²SCAN", "program": "dft", "energy_above_hull_meV_per_atom": 24, "band_gap_eV": 0.0, "magnetic_order": "none"}, "notes_on_the_results": {"notes": ["The remaining notes are on the crystal's structure and ground state.", "Another structure of this formula, one built by analogy with a form of GeNb₃Te₆, in space group Pnma, lies 20 meV per atom below the crystal."]}, "run_times": {"this_property": ["HSE06 single point with band energies (20 atoms, 50 k-points, bands at 5 k-points): 53 s on 32 vCPUs (Intel Xeon).", "HSE06 single point (20 atoms, 50 k-points): 32 s on 16 vCPUs (Intel Xeon).", "Together these used 37 vCPU-minutes."]}}